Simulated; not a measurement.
{"formula": "Ba2MgSbO6", "space_group": "R-3m", "property": "Bader charges", "method": {"name": "r²SCAN, with Bader's analysis of the density", "program": "our DFT code", "known_error": "In our tests on over 100 crystals, our DFT code's and VASP's mean charges of an element differed by 0.01 e in the median, and by about 0.3 e at most, in perchlorates, where our DFT code's match a calculation with all the electrons."}, "notes": ["A Bader charge is not an oxidation state: in a salt it's usually smaller, and in an alloy it also counts how the atoms share the space.", "Our own script averages the atoms' charges, and gives any maximum of the density on a bond between two like atoms of a non-metal or metalloid to those atoms.", "Electrons between the atoms, as in an electride, count as an atom's unless the density has a maximum there.", "The values leave out spin–orbit coupling.", "The remaining notes are on the crystal's structure and ground state.", "r²SCAN can give a metal moments that are too large, or that the real one lacks, and can choose the wrong order."], "caution": "The crystal's structure or ground state is in some doubt; see the notes after the results.", "values": {"mean_charges_e": {"Ba": 1.61, "Mg": 1.75, "Sb": 2.99, "O": -1.33}, "mean_basin_volumes_Å3": {"Ba": 22.9, "Mg": 4.5, "Sb": 8.7, "O": 14.2}}, "structure": {"cell": {"a": 5.826, "c": 29.387}, "sites": [["Ba", "6c", 0, 0, 0.1283], ["Ba", "6c", 0, 0, 0.288], ["Mg", "3a", 0, 0, 0], ["Mg", "3b", 0, 0, 0.5], ["Sb", "6c", 0, 0, 0.4093], ["O", "18h", 0.153, 0.847, 0.4539], ["O", "18h", 0.1642, 0.8358, 0.6258]], "relaxed_in": "r²SCAN", "starting_structure": "a calculated one from the Alexandria database"}, "ground_state": {"method": "r²SCAN", "program": "our DFT code", "energy_above_hull_meV_per_atom": 108, "magnetic_order": "ferromagnetic", "kind_of_order_is_decided_in_this_method": false}, "notes_on_the_results": {"notes": ["The remaining notes are on the crystal's structure and ground state.", "The magnetic order is undecided, since the lowest states are too close to rank with confidence.", "The crystal's carriers and moments are those of holes in its anions' p bands. A functional without exact exchange spreads such holes too far, and so can a hybrid on the same symmetric structure. A real crystal would probably trap them, on single anions or in bonds between two, and not be a magnetic metal."]}, "run_times": {"this_property": ["Our DFT code, r²SCAN single point with Bader charges (20 atoms, 392 k-points, spin-polarised): 35 s on 16 vCPUs (Intel Xeon)."]}}